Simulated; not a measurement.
{"formula": "Y3AlO6", "space_group": "Cmc2_1", "property": "Seebeck coefficient against doping and temperature", "of": {"carriers": "holes"}, "method": {"name": "Boltzmann equation at a constant relaxation time, on HSE06's bands with spin–orbit coupling, as our own script fitted them to its levels and r²SCAN's", "program": "The DFT code and BoltzTraP2 26.3.1"}, "notes": ["BoltzTraP2 interpolated the bands from 151 k-points that symmetry leaves distinct, and misses further points near the edges by about 1 meV.", "Each mass is that of one parabolic band with as many holes and the same conductivity or Seebeck coefficient.", "While one sign of carrier conducts, the coefficient depends on how the relaxation time changes with energy, and not on its length. The second set of values has scattering in proportion to the density of states, which in doped crystals missed measurements by more, nearly always falling short, and sometimes had the wrong sign.", "The highest power factor is sought among the dopings of 10¹⁷ to 10²¹ per cm³ that give the coefficient the carriers' own sign, and leave the Fermi level within 0.5 eV of the gap.", "Doping only moves the Fermi level in the static crystal's bands, which is crude at 10²¹ per cm³. Phonon drag and polarons are left out, and whether the crystal can be so doped or so heated isn't calculated.", "The remaining notes are on the crystal's structure and ground state.", "The gap in r²SCAN is typically 20 to 30% too narrow, by our tests."], "caution": "Some of these results are doubtful; see the notes after them.", "structure": {"cell": {"a": 8.818, "b": 11.051, "c": 5.355}, "sites": [["Y", "4a", 0, 0.1032, 0], ["Y", "8b", 0.1927, 0.3941, 0.0447], ["Al", "4a", 0, 0.3056, 0.5813], ["O", "4a", 0, 0.2864, 0.2539], ["O", "4a", 0, 0.4548, 0.7065], ["O", "8b", 0.153, 0.238, 0.7453], ["O", "8b", 0.1605, 0.0157, 0.2738]], "relaxed_in": "r²SCAN", "starting_structure": "a calculated one from the Materials Project"}, "values": {"net_doping_per_cm3": [1e+18, 1e+19, 1e+20, 1e+21], "seebeck_coefficient_microvolt_per_K": {"300 K": [652, 454, 258, 75], "600 K": [715, 516, 318, 124], "900 K": [753, 554, 356, 162]}, "seebeck_coefficient_with_scattering_by_density_of_states_microvolt_per_K": {"300 K": [617, 419, 230, 81], "600 K": [697, 499, 302, 107], "900 K": [727, 528, 330, 128]}, "seebeck_coefficient_by_axis_microvolt_per_K": {"a": {"300 K": [624, 426, 227, 28], "600 K": [698, 500, 304, 146], "900 K": [808, 610, 416, 258]}, "b": {"300 K": [622, 424, 226, 18], "600 K": [670, 472, 273, 79], "900 K": [735, 537, 340, 170]}, "c": {"300 K": [656, 458, 262, 79], "600 K": [718, 520, 322, 125], "900 K": [751, 553, 354, 157]}}, "conductivity_over_relaxation_time_1e18_per_ohm_m_s": {"300 K": [0.015, 0.15, 1.5, 13], "600 K": [0.013, 0.13, 1.3, 12], "900 K": [0.011, 0.11, 1.1, 9.6]}, "conductivity_over_relaxation_time_by_axis_1e18_per_ohm_m_s": {"a": {"300 K": [0.0023, 0.023, 0.22, 1.2], "600 K": [0.0016, 0.016, 0.15, 1.1], "900 K": [0.0014, 0.014, 0.14, 1.3]}, "b": {"300 K": [0.0033, 0.033, 0.31, 1.8], "600 K": [0.0021, 0.021, 0.2, 1.3], "900 K": [0.0015, 0.015, 0.14, 1.1]}, "c": {"300 K": [0.039, 0.39, 3.9, 36], "600 K": [0.036, 0.36, 3.5, 32], "900 K": [0.03, 0.3, 3.0, 26]}}, "fermi_level_below_the_valence_band_top_eV": {"300 K": [-0.14, -0.08, -0.01, 0.09], "600 K": [-0.32, -0.2, -0.08, 0.08], "900 K": [-0.53, -0.35, -0.17, 0.04]}, "conductivity_mass_in_electron_masses": {"300 K": [1.9, 1.9, 1.9, 2.2], "600 K": [2.2, 2.2, 2.2, 2.4], "900 K": [2.6, 2.6, 2.6, 2.9]}, "seebeck_mass_in_electron_masses": {"300 K": [3.4, 3.4, 3.4, 2.6], "600 K": [2.8, 2.8, 2.7, 2.4], "900 K": [2.5, 2.5, 2.5, 2.3]}, "highest_power_factor_over_relaxation_time_1e10_W_per_m_K2_s": {"300 K": 12, "600 K": 20, "900 K": 26}, "doping_at_that_power_factor_per_cm3": {"300 K": 3e+20, "600 K": 5e+20, "900 K": 8e+20}, "seebeck_coefficient_at_that_power_factor_microvolt_per_K": {"300 K": 166, "600 K": 178, "900 K": 184}, "gap_of_these_bands_eV": 6.07}, "ground_state": {"method": "r²SCAN", "program": "dft", "energy_above_hull_meV_per_atom": 15, "magnetic_order": "none"}, "notes_on_the_results": {"notes": ["The bands are r²SCAN's, corrected by a fit to HSE06's own levels at 38 k-points. Near the edges the fit misses a point that is left out of it by about 5 meV, on average.", "The bands have a gap of 6.07 eV, against a gap of 5.11 eV in r²SCAN with spin–orbit coupling.", "Within 0.3 eV of their top, the valence bands have maxima at the zone-boundary point k = (0, 1, 0) (one valley) and at the zone-boundary point k = (0, 1, 0) (one valley, 0.21 eV lower). Here k is in the reciprocal axes of the conventional cell. Valleys with a barrier of under 15 meV between them count as one.", "The values without an axis are for grains of all orientations side by side. It can conduct under 5% as well along a and along b as it does at best, so the coefficient there is of little use.", "The remaining notes are on the crystal's structure and ground state.", "Learned potentials relaxed some other structures of this formula and put them higher, and DFT didn't calculate them, so one may still be lower."], "on_the_method": {"known_error": "In our only tests with gaps over 1 eV in r²SCAN, on three oxides and TiCoSb, whose gaps reach 2.2 eV, it fell short of all 14 measured coefficients, typically by a third."}}, "run_times": {"this_property": ["r²SCAN+SOC single point with band energies, 7 runs (20 atoms, 48 k-points): from 18 s (bands at 8 k-points) to 57 s (bands at 71 k-points) on 16 vCPUs, summing to 4.1 min.", "Gaussian-process model of a hybrid's correction to the bands, 3 runs: 2 to 3 s each on 4 vCPUs (AMD EPYC), summing to 7 s.", "HSE06+SOC single point with band energies, 3 runs (20 atoms, 3×3×3 k-mesh, light settings): from 2.5 min to 2.6 min (both of those: bands at 9 k-points) on 32 vCPUs (AMD EPYC), summing to 7.7 min.", "BoltzTraP2, band interpolation and Boltzmann transport (20 atoms, 32 bands, 151 irreducible k-points): 10 s on 4 vCPUs (AMD EPYC).", "BoltzTraP2, band interpolation and search for valleys (20 atoms, 32 bands, 151 irreducible k-points): 3 s on 4 vCPUs (AMD EPYC).", "Together these used 5.2 vCPU-hours."]}}